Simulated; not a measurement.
{"material": "amorphous In₅₅Ga₄₅ oxide", "family": "amorphous oxide semiconductors", "design": {"base": "Ga", "second": "In", "second_percent": 55, "third": null, "third_percent": 0, "fourth": null, "fourth_percent": 0}, "nominal_atomic_percent": {"Ga": 18.0, "In": 22.0, "O": 60.0}, "method": "One cell of this glass, which learned potentials quenched from the melt and DFT then relaxed. One cell's values scatter about the glass's. Springs kept the hot anions from pairing. So fast a quench leaves more disorder than a real glass has, and the composition may really crystallise or unmix. VASP then calculated the cells in r²SCAN+rVV10 at one k-point, without spin. A cell counts as relaxed if no force is over 0.15 eV/Å. A learned potential proposes how the ions follow a strain or a field, and directions in which it slides are pinned. That can leave one cell's modulus a fifth too high. The moduli are Voigt's averages, an upper bound. Neighbours are counted within 1.32 times the cation's usual distance to its three nearest anions, and their means are over the cations. The mean bond length averages each kind of bond's median. The formation energy is from the elements' crystals and molecules, whose runs had their own cutoff and k-meshes, with no correction. The electrons' responses are plain r²SCAN's. ε∞ is from our DFT code, by perturbation theory on a 3×3×3 mesh, with the cells as VASP had relaxed them. The ions' part of κ is VASP's, with Born charges from a finite field at one k-point. The spectrum is VASP's, of independent electrons on a 3×3×3 mesh, with the empty bands raised by HSE06's shift. Tauc's line is fitted where α is 30,000 to 200,000 per cm, and no gap is given where it ends well below the cells' lowest transitions. The index is at 633 nm, from our DFT code's ε∞, with that spectrum's dispersion.", "check_against_measurements": {"summary": "Against measurements on dense films and bulk glasses of oxides and oxynitrides, this method's mean error, and its root-mean-square error in a change, were: density 1% low and 5% (45 cases); Young's modulus 18% low and 21% (29 cases); index 1% high and 3% (34 cases); dielectric constant κ 3% low and 37% (76 cases); Tauc gap 13% low and 23% (31 cases, and 1 with no value). Over amorphous materials of all sorts, they were 1% high and 2% for 50 bond lengths, and 1% high and 13% for 53 coordination numbers. No formation energy or thermal conductivity was compared. Those cases had ε∞ from VASP's finite field at one k-point, so the index and κ with our DFT code's ε∞ haven't been compared with measurements.", "properties": {"density": {"bar": "met", "least_change_taken_as_resolved": "12%"}, "Young's modulus": {"bar": "missed, with an error in a change of 21% (23% among films), against a bar of 11% and 64% for predicting no change", "least_change_taken_as_resolved": "26%"}, "refractive index": {"bar": "missed, with an error in a change of 4.1% among films, against a bar of 3.5% and 19% for predicting no change", "least_change_taken_as_resolved": "7%"}, "dielectric constant κ": {"bar": "missed, with an error in a change of 37% (45% among films), against a bar of 15% and 90% for predicting no change", "least_change_taken_as_resolved": "57%"}, "mean bond length": {"bar": "missed, with an error in a change of 2.7% among films, against a bar of 2% and 22% for predicting no change", "least_change_taken_as_resolved": "4%"}, "mean coordination number": {"bar": "missed, with an error in a change of 13% (15% among films), against a bar of 10% and 69% for predicting no change", "least_change_taken_as_resolved": "17%"}}}, "atoms_in_the_cell": {"Ga": 18, "In": 22, "O": 60}, "density_g_per_cm3": 6.247, "youngs_modulus_gpa": 110.715, "mean_coordination": 5.125, "mean_bond_length_angstrom": 2.046, "formation_energy_ev_per_atom": -1.878, "static_dielectric_constant": 13.992, "refractive_index": 2.09, "bulk_modulus_gpa": 104.991, "shear_modulus_gpa": 41.803, "electronic_dielectric_constant": 4.154, "hse06_gap_between_levels_at_gamma_ev": 2.602, "failures": [], "structure_from_the_learned_potential": {"cubic_cell_side_angstrom": 10.806, "positions_angstrom": {"Ga": [[5.641, 5.014, 4.463], [6.078, 8.01, 4.796], [5.757, 2.842, 1.715], [0.966, 10.748, 10.735], [3.42, 7.806, 10.652], [1.71, 9.528, 6.154], [8.245, 5.067, 1.507], [4.954, 2.6, 9.266], [9.006, 6.172, 8.024], [3.731, 7.544, 6.944], [10.255, 2.881, 10.421], [6.788, 3.875, 7.154], [2.723, 0.846, 4.15], [5.364, 1.132, 6.45], [9.865, 3.471, 7.207], [8.711, 6.131, 4.36], [10.449, 0.956, 5.395], [3.955, 0.01, 1.527]], "In": [[2.539, 4.876, 8.794], [0.638, 6.17, 6.179], [0.404, 5.837, 0.344], [6.142, 5.578, 9.986], [3.502, 5.623, 2.078], [1.528, 8.847, 2.347], [6.737, 10.752, 3.536], [2.23, 2.87, 1.084], [1.862, 1.688, 7.871], [7.228, 0.597, 0.056], [6.467, 8.825, 7.767], [6.149, 8.115, 1.142], [9.203, 8.561, 2.269], [9.467, 0.586, 8.621], [3.042, 3.728, 5.274], [0.306, 3.75, 3.276], [9.171, 8.763, 5.905], [0.859, 8.205, 8.901], [3.763, 10.218, 9.031], [9.626, 0.975, 2.137], [8.622, 8.554, 9.92], [7.84, 2.744, 4.226]], "O": [[7.444, 5.155, 8.332], [4.685, 9.595, 0.299], [3.691, 1.493, 5.619], [3.893, 5.372, 4.1], [4.046, 8.133, 8.749], [9.59, 10.705, 6.598], [5.373, 4.2, 6.047], [9.663, 7.705, 4.123], [0.075, 7.554, 1.552], [2.979, 10.213, 3.028], [9.867, 2.064, 4.046], [2.207, 2.527, 3.576], [4.794, 6.571, 0.508], [0.583, 1.34, 9.547], [10.378, 9.713, 9.627], [7.784, 9.534, 0.917], [3.571, 1.462, 9.049], [0.26, 2.224, 6.576], [1.111, 4.706, 4.896], [6.772, 4.322, 0.752], [9.567, 4.554, 0.328], [9.166, 1.269, 0.05], [8.849, 10.279, 3.474], [6.714, 7.649, 9.803], [5.852, 8.845, 3.154], [3.062, 8.537, 5.563], [7.944, 6.908, 1.59], [0.416, 8.238, 6.758], [1.271, 3.872, 10.172], [2.994, 7.626, 1.72], [10.002, 6.937, 9.552], [0.148, 2.519, 1.506], [5.12, 10.377, 7.409], [6.085, 2.278, 7.818], [1.531, 4.883, 1.913], [2.124, 9.282, 10.285], [9.051, 4.685, 3.238], [9.264, 6.225, 6.093], [2.462, 6.266, 7.214], [4.582, 4.398, 9.237], [7.152, 9.254, 5.591], [2.019, 6.632, 9.957], [2.522, 0.85, 0.703], [8.326, 3.549, 6.129], [10.6, 5.032, 7.824], [4.089, 3.71, 1.397], [7.616, 10.359, 9.043], [9.254, 2.692, 8.743], [8.431, 8.008, 7.773], [6.869, 6.379, 4.285], [0.176, 10.26, 1.573], [6.285, 3.749, 3.322], [1.14, 10.77, 4.887], [5.466, 7.362, 6.434], [6.652, 1.249, 5.149], [7.572, 1.648, 2.286], [5.082, 1.064, 2.499], [2.611, 3.494, 7.276], [1.962, 10.367, 7.751], [5.708, 1.908, 10.801]]}}, "structure_relaxed_by_dft": {"cubic_cell_side_angstrom": 10.802, "positions_angstrom": {"Ga": [[5.636, 5.013, 4.473], [6.058, 8.006, 4.792], [5.744, 2.835, 1.726], [0.965, 10.742, 10.732], [3.415, 7.783, 10.647], [1.725, 9.516, 6.136], [8.234, 5.062, 1.502], [4.947, 2.606, 9.274], [9.005, 6.17, 8.023], [3.733, 7.535, 6.944], [10.247, 2.884, 10.41], [6.795, 3.866, 7.158], [2.733, 0.847, 4.138], [5.361, 1.133, 6.459], [9.875, 3.475, 7.195], [8.709, 6.13, 4.348], [10.438, 0.944, 5.374], [3.964, 0.021, 1.529]], "In": [[2.514, 4.876, 8.776], [0.627, 6.178, 6.158], [0.397, 5.841, 0.343], [6.136, 5.576, 9.984], [3.497, 5.624, 2.083], [1.53, 8.838, 2.377], [6.734, 10.746, 3.557], [2.225, 2.875, 1.059], [1.866, 1.676, 7.851], [7.21, 0.582, 0.059], [6.46, 8.814, 7.78], [6.157, 8.115, 1.141], [9.213, 8.568, 2.281], [9.453, 0.595, 8.616], [3.029, 3.73, 5.272], [0.313, 3.747, 3.265], [9.156, 8.775, 5.897], [0.867, 8.212, 8.883], [3.776, 10.22, 9.052], [9.617, 0.974, 2.128], [8.627, 8.555, 9.913], [7.845, 2.755, 4.215]], "O": [[7.441, 5.153, 8.342], [4.72, 9.613, 0.299], [3.674, 1.479, 5.638], [3.881, 5.372, 4.107], [4.065, 8.123, 8.751], [9.572, 10.704, 6.596], [5.361, 4.187, 6.056], [9.686, 7.707, 4.13], [0.08, 7.558, 1.554], [2.989, 10.196, 3.025], [9.866, 2.069, 4.033], [2.201, 2.53, 3.58], [4.8, 6.565, 0.52], [0.586, 1.342, 9.534], [10.38, 9.711, 9.616], [7.803, 9.527, 0.928], [3.568, 1.464, 9.027], [0.265, 2.211, 6.562], [1.103, 4.707, 4.892], [6.763, 4.301, 0.742], [9.557, 4.556, 0.321], [9.147, 1.268, 0.044], [8.856, 10.28, 3.496], [6.718, 7.645, 9.806], [5.851, 8.846, 3.14], [3.081, 8.518, 5.532], [7.944, 6.909, 1.611], [0.414, 8.244, 6.744], [1.259, 3.869, 10.156], [2.989, 7.624, 1.725], [10.003, 6.938, 9.55], [0.149, 2.512, 1.495], [5.119, 10.367, 7.419], [6.092, 2.269, 7.832], [1.527, 4.891, 1.906], [2.14, 9.277, 10.279], [9.049, 4.672, 3.231], [9.25, 6.21, 6.089], [2.442, 6.279, 7.21], [4.567, 4.409, 9.232], [7.135, 9.263, 5.577], [2.016, 6.625, 9.951], [2.531, 0.854, 0.694], [8.329, 3.558, 6.114], [10.62, 5.038, 7.822], [4.078, 3.712, 1.407], [7.608, 10.351, 9.04], [9.237, 2.704, 8.73], [8.43, 8.01, 7.763], [6.863, 6.383, 4.277], [0.186, 10.259, 1.588], [6.287, 3.759, 3.318], [1.137, 10.75, 4.867], [5.475, 7.342, 6.443], [6.657, 1.263, 5.156], [7.559, 1.638, 2.284], [5.064, 1.078, 2.542], [2.602, 3.495, 7.266], [1.98, 10.341, 7.747], [5.676, 1.883, 0.012]]}}, "run_times": ["r²SCAN response to a field in our DFT code, 4 runs (100 atoms): 26 to 33 s each on one H100."]}